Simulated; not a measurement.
{"subject": "Segregation of Si in place of Al to the Σ5 (210)[001] symmetric tilt boundary of RuAl (CsCl type)", "series": ["Guests in place of Al at the Σ5 (210)[001] symmetric tilt boundary of RuAl (CsCl type), in which the guest changes", "Si in place of Al at the grain boundaries of RuAl (CsCl type), in which the boundary changes"], "method": "Plane-wave PAW r²SCAN, at a cutoff of 450 eV, with no spin–orbit coupling, zero-point energy or entropy. The periodic cell has 204 sites and one guest for every 1.19 nm² of the boundary, 8.9 Å from its images. Its size is fixed, and its second boundary, whose atoms are held, is 11.6 Å away. The learned potential PET-MAD proposed forms at the boundary from 58 starts. r²SCAN relaxed 7 of those forms, mostly the likeliest to be lowest. The perfect crystal, in a cell of 128 sites, was searched likewise. Throughout, the perfect crystal included, the guest replaces one Al atom. It may prefer another sort of site, which isn't compared here. A guest beside a vacancy wasn't tried, and a large one may lie lower there. Relaxations ran to 0.015 eV/Å, looser than the program's default, on 3 k-points with a Gaussian smearing of 0.25 eV. Each energy is a single point on 20 k-points, at a smearing of 0.15 eV, with a search for lower electronic states, extrapolated to no smearing. In those the program solves a few k-points and interpolates to the rest, which isn't its default, and the search's trials take a coarser mesh. The other cells' meshes are about as dense. The other methods are such single points on r²SCAN's lowest structures, scaled to their own volume of RuAl: PBEsol (360 eV, lengths × 0.9975) and RPBE (360 eV, lengths × 1.0131). Neighbours are an element's atoms up to 1.25 times as far as its nearest. A Bader charge is left out where the program warned that the basins are ill-defined. A segregation energy is a form's energy less that of the guest's lowest form in the perfect crystal, so a negative one means that the boundary binds it. Whether the guest would dissolve or precipitate isn't tested.", "known_errors": "In our tests on 6 cases in conducting compounds, twice the area moved the lowest segregation energy by 0.03 eV on average (3% of the mean size, and at most 0.05 eV), and the change in the work of separation by 0.02 eV on average (2% of the mean size, and at most 0.03 eV). Harder searches on other potentials found a form over 0.05 eV lower, in the bulk or at the boundary, in 1 of 20 random cases, and on the faces in 1 of 20. The wider cells were of NiAl, RuAl and TiN, the searches were in those, ZrN and TaN, and neither had a silicide or an antisite.", "lab_check": "Too few measurements could be compared to pass or fail our segregation energies in conducting compounds. Against the only one, a loosely measured free energy in NiAl, r²SCAN bound the guest too strongly, by 438% of the measured size.", "clean_boundary": {"method": "r²SCAN", "crystal": "CsCl type", "sigma": 5, "disorientation_deg": 36.87, "energy_J_m2": 1.198, "excess_volume_A": 0.22, "work_of_separation_J_m2": 3.83, "roomiest_hole_radius_A": 2.08, "roomiest_hole_radius_in_the_bulk_A": 1.67, "repeat_in_coincidence_cells": 2, "found_by": "A search of 1,671 trials on interatomic potentials, ranked by the learned PET-MAD, varied the grains' slide, the boundary's number of atoms and its repeat, at the crystal's composition. r²SCAN relaxed the lowest candidates, and this is the lowest of those that ended soundly, or the simplest that ties with it."}, "in_the_perfect_crystal": [{"form": "in place of Al", "r²SCAN": {"site_without_the_guest": {"neighbours": "8 Ru at a mean 2.58 Å and 6 Al at a mean 2.98 Å", "Voronoi_volume_A3": 13.3}, "guest_to_neighbours_A": {"Ru": [2.52, 2.52, 2.52, 2.53, 2.53, 2.53, 2.53, 2.53], "Al": [3.02, 3.02, 3.02, 3.02, 3.02, 3.02]}, "guest_Voronoi_volume_A3": 12.7, "largest_move_of_the_host_A": 0.06, "guest_Bader_charge_e": 0.58}}], "at_the_boundary": [{"form": "in place of Al, 0.3 Å from the plane (the tightest site)", "such_places_per_nm2": 2.51, "r²SCAN": {"site_without_the_guest": {"neighbours": "6 Ru at a mean 2.45 Å and 6 Al at a mean 2.90 Å", "Voronoi_volume_A3": 12.8}, "guest_to_neighbours_A": {"Ru": [2.36, 2.36, 2.37, 2.37, 2.4, 2.4], "Al": [2.65, 2.71, 2.92, 3.05, 3.05, 3.25]}, "guest_Voronoi_volume_A3": 12.1, "largest_move_of_the_host_A": 0.09, "segregation_energy_eV": -0.39}}, {"form": "in place of Al, 1.6 Å from the plane", "such_places_per_nm2": 2.51, "r²SCAN": {"site_without_the_guest": {"neighbours": "7 Ru at a mean 2.52 Å and 5 Al at a mean 2.97 Å", "Voronoi_volume_A3": 13.3}, "guest_to_neighbours_A": {"Ru": [2.35, 2.37, 2.37, 2.52, 2.52, 2.55, 2.55], "Al": [2.78, 2.82, 3.02, 3.02, 3.41]}, "guest_Voronoi_volume_A3": 12.6, "largest_move_of_the_host_A": 0.14, "guest_Bader_charge_e": 0.74, "segregation_energy_eV": -0.27}}, {"form": "in place of Al, 0.2 Å from the plane", "such_places_per_nm2": 2.51, "r²SCAN": {"site_without_the_guest": {"neighbours": "7 Ru at a mean 2.54 Å and 5 Al at a mean 2.95 Å", "Voronoi_volume_A3": 13.2}, "guest_to_neighbours_A": {"Ru": [2.39, 2.39, 2.4, 2.4, 2.46, 2.46, 2.8], "Al": [2.7, 2.74, 3.05, 3.05, 3.36]}, "guest_Voronoi_volume_A3": 12.4, "largest_move_of_the_host_A": 0.1, "guest_Bader_charge_e": 0.55, "segregation_energy_eV": -0.09}}, {"form": "in place of Al, 1.6 Å from the plane", "such_places_per_nm2": 2.51, "r²SCAN": {"site_without_the_guest": {"neighbours": "6 Ru at a mean 2.54 Å and 6 Al at a mean 2.90 Å", "Voronoi_volume_A3": 13.9}, "guest_to_neighbours_A": {"Ru": [2.36, 2.36, 2.51, 2.51, 2.54, 2.54], "Al": [2.61, 2.8, 2.81, 3.04, 3.04, 3.26]}, "guest_Voronoi_volume_A3": 13.1, "largest_move_of_the_host_A": 0.09, "segregation_energy_eV": 0.02}}, {"form": "in place of Al, 3.6 Å from the plane", "such_places_per_nm2": 2.51, "r²SCAN": {"site_without_the_guest": {"neighbours": "9 Ru at a mean 2.63 Å and 5 Al at a mean 2.98 Å", "Voronoi_volume_A3": 13.1}, "guest_to_neighbours_A": {"Ru": [2.45, 2.45, 2.5, 2.51, 2.52, 2.52, 2.56, 2.56], "Al": [2.86, 2.99, 3.02, 3.02, 3.16]}, "guest_Voronoi_volume_A3": 12.5, "largest_move_of_the_host_A": 0.06, "guest_Bader_charge_e": 0.69, "segregation_energy_eV": 0.04}}, {"form": "in place of Al, 3.5 Å from the plane", "such_places_per_nm2": 2.51, "r²SCAN": {"site_without_the_guest": {"neighbours": "8 Ru at a mean 2.59 Å and 6 Al at a mean 2.99 Å", "Voronoi_volume_A3": 13.3}, "guest_to_neighbours_A": {"Ru": [2.48, 2.48, 2.54, 2.54, 2.55, 2.55, 2.56, 2.56], "Al": [2.88, 2.96, 3.01, 3.02, 3.02, 3.29]}, "guest_Voronoi_volume_A3": 12.8, "largest_move_of_the_host_A": 0.06, "segregation_energy_eV": 0.12}}, {"form": "in place of Al, 1.9 Å from the plane (the roomiest site)", "such_places_per_nm2": 2.51, "r²SCAN": {"site_without_the_guest": {"neighbours": "9 Ru at a mean 2.70 Å and 5 Al at a mean 3.03 Å", "Voronoi_volume_A3": 14.4}, "guest_to_neighbours_A": {"Ru": [2.51, 2.52, 2.55, 2.55, 2.62, 2.62, 2.78, 2.78, 2.91], "Al": [2.74, 3.03, 3.03, 3.21, 3.22]}, "guest_Voronoi_volume_A3": 13.7, "largest_move_of_the_host_A": 0.12, "guest_Bader_charge_e": 0.41, "segregation_energy_eV": 0.61}}], "lowest_form": {"segregation_energy_eV": {"r²SCAN": -0.39, "PBEsol": -0.33, "RPBE": -0.37}, "agreement": "The methods agree on the sign. In r²SCAN, PBEsol and RPBE the boundary binds the guest. They span 0.06 eV, or 15% of the largest."}, "cohesion": {"method": "The cell is parted at the weakest cut that was found for the clean boundary (others may be as weak) by 13 Å of vacuum, with a dipole correction, and relaxed. The change in the work of separation is the guest's energy on the faces less that in its lowest form at the boundary (Rice and Wang's measure), so a positive one strengthens it and a negative one embrittles it. This is ideal brittle parting, with no plasticity, and it matters only as far as the guest gathers there. r²SCAN relaxed 8 of the potential's forms on the faces.", "lab_check": "Too few measurements could be compared to pass or fail our changes to cohesion in conducting compounds. r²SCAN had the right sign for 0 of 2 guests that mechanical tests find to strengthen NiAl's boundaries, or for 2 of 2 with the guest left where the cut finds it. No other compound was checked.", "doubts": ["Some of these results are doubtful; see the notes after them."], "with_the_guest_in_its_lowest_form_on_or_just_under_either_face": {"form": "in place of Al, 1.4 Å beneath the outermost plane of a face that ends in Al, though open to the vacuum", "r²SCAN": {"site_without_the_guest": {"neighbours": "6 Ru at a mean 2.54 Å and 5 Al at a mean 2.99 Å"}, "guest_to_neighbours_A": {"Ru": [2.43, 2.43, 2.45, 2.45, 2.45, 2.46], "Al": [2.86, 2.89, 3.03, 3.03, 3.21]}, "largest_move_of_the_host_A": 0.1, "guest_Bader_charge_e": 0.56, "change_in_work_function_eV": 0.0, "segregation_energy_eV": -0.12}, "change_in_work_of_separation_eV_per_guest": {"r²SCAN": 0.27, "PBEsol": 0.27, "RPBE": 0.26}, "at_this_coverage": {"r²SCAN": {"J_m2": 0.04, "percent_of_the_clean_work": 0.9}}, "agreement": "The methods agree on the sign. In r²SCAN, PBEsol and RPBE it raises the work of separation of the boundary. They span 0.01 eV, or 4% of the largest."}, "with_the_guest_left_where_that_cut_finds_it": {"form": "in place of Al, 0.2 Å beneath the outermost plane of a face that ends in Al", "r²SCAN": {"site_without_the_guest": {"neighbours": "4 Ru at a mean 2.49 Å and 4 Al at a mean 2.96 Å"}, "guest_to_neighbours_A": {"Ru": [2.35, 2.35, 2.36, 2.36], "Al": [2.64, 3.02, 3.02, 3.14]}, "largest_move_of_the_host_A": 0.06, "guest_Bader_charge_e": 0.46, "change_in_work_function_eV": 0.04, "segregation_energy_eV": 0.21}, "change_in_work_of_separation_eV_per_guest": {"r²SCAN": 0.6, "PBEsol": 0.61, "RPBE": 0.52}, "at_this_coverage": {"r²SCAN": {"J_m2": 0.08, "percent_of_the_clean_work": 2.1}}, "agreement": "The methods agree on the sign. In r²SCAN, PBEsol and RPBE it raises the work of this parting, which isn't the easiest. They span 0.09 eV, or 15% of the largest."}, "notes_on_the_results": {"doubts": ["In r²SCAN, on the faces, the cell without the guest is magnetic, which may be an artefact."]}}, "structure": {"about": "The lowest form at the boundary, relaxed in r²SCAN, in Å, from the guest outwards. The boundary is normal to z.", "cell": [[8.949, 0.0, 0.0], [0.0, 13.341, 0.0], [0.0, 0.0, 23.119]], "atoms": "Si 0.00 0.00 0.00; Ru -1.47 0.56 -1.76; Ru 1.47 0.56 -1.76; Ru 1.47 0.89 1.64; Ru -1.47 0.89 1.64; Ru 1.48 -1.88 0.20; Ru -1.48 -1.88 0.20; Al 0.00 -1.14 2.39; Al 0.00 -1.57 -2.21; Al 0.00 2.63 -1.28; Al 3.05 0.05 0.00; Al -3.05 0.05 0.00; Al 0.00 2.98 1.30; Al 0.00 -3.72 1.29; Al -2.97 -1.15 2.39; Al 2.97 -1.15 2.39; Al 0.00 1.19 -3.82; Al -2.96 -1.56 -2.20; Al 2.96 -1.56 -2.20; Al 0.00 1.57 3.74; Al -2.98 2.61 -1.29; Al 2.98 2.61 -1.29; Ru 0.00 -4.14 -1.10; Al 2.98 2.95 1.30; Al -2.98 2.95 1.30; Ru 1.49 -0.42 4.37; Ru -1.49 -0.42 4.37; Ru -1.49 -3.10 3.13; Ru 1.49 -3.10 3.13; Ru -1.49 -0.87 -4.32; Ru 1.49 -0.87 -4.32; Ru -1.49 3.22 -3.16; Ru 1.49 3.22 -3.16; Ru 1.49 4.54 -0.14; Ru -1.49 4.54 -0.14; Ru -4.47 0.56 -1.87; Ru 1.49 -3.50 -3.08; Ru -1.49 -3.50 -3.08; Ru 4.47 -1.96 0.19; Ru 4.47 0.90 1.76; Al -2.97 -3.73 1.30; Al 2.97 -3.73 1.30; Ru 1.49 3.61 3.13; Al -2.96 1.20 -3.85; Ru -1.49 3.61 3.13; Al 2.96 1.20 -3.85; Al 2.97 1.57 3.76; Al -2.97 1.57 3.76; Ru 2.98 -4.13 -1.10; Ru -2.98 -4.13 -1.10; Al 0.00 -2.39 5.12; Al 0.00 5.15 -2.43; Al 0.00 -2.78 -5.18; Al 0.00 5.55 2.41; Ru -1.49 -5.81 1.65; Ru 1.49 -5.81 1.65; Ru -1.49 1.86 -5.80; Ru 1.49 1.86 -5.80; Ru -4.47 -0.42 4.38; Ru -4.47 -3.09 3.13; Ru -4.47 -0.88 -4.33; Al 0.00 -5.13 3.72; Ru 1.49 2.27 5.74; Ru -1.49 2.27 5.74; Ru -4.47 3.22 -3.16; Al 0.00 -0.17 -6.36; Ru 4.47 4.53 -0.14; Al 0.00 0.25 6.37; Al -2.98 -2.39 5.12; Al 2.98 -2.39 5.12; Al -2.99 5.14 -2.43; Al 2.99 5.14 -2.43; Ru 4.47 -3.48 -3.08; Al 0.00 3.88 -5.18; Ru 4.47 3.61 3.13; Ru -1.49 -6.10 -1.94; Ru 1.49 -6.10 -1.94; Al 2.98 -2.78 -5.18; Al -2.98 -2.78 -5.18; Al 0.00 6.61 -0.09; Al 0.00 -5.46 -3.92; Al 0.00 4.30 5.19; Al -2.98 5.55 2.41; Al 2.98 5.55 2.41; Al -2.98 -5.13 3.73; Al 2.98 -5.13 3.73; Al -2.98 -0.17 -6.36; Al 2.98 -0.17 -6.36; Al -2.98 0.25 6.37; Al 2.98 0.25 6.37; Al -2.98 3.88 -5.18; Al 2.98 3.88 -5.18; Al -2.99 6.61 -0.09; Al 2.99 6.61 -0.09; Al -2.98 -5.45 -3.92; Al 2.98 -5.45 -3.92; Al -2.98 4.30 5.19; Al 2.98 4.30 5.19; Ru -1.49 -4.44 5.72; Ru 1.49 -4.44 5.72; Ru -1.49 -1.73 7.11; Ru 1.49 -1.73 7.11; Ru 1.49 5.86 -4.45; Ru -1.49 5.86 -4.45; Ru -4.47 -5.81 1.65; Ru -4.47 1.86 -5.80; Ru -1.49 -2.10 -7.16; Ru 1.49 -2.11 -7.16; Ru 4.47 2.27 5.74; Ru 1.49 -4.77 -5.84; Ru -1.49 -4.77 -5.84; Ru -1.49 6.24 4.39; Ru 1.49 6.24 4.39; Ru -4.47 -6.09 -1.95; Al 0.00 2.56 -7.79; Al 0.00 2.93 7.71; Al 0.00 -3.75 7.64; Ru -4.47 -4.44 5.72; Ru -1.49 0.52 -8.42; Ru 1.49 0.52 -8.42; Ru -1.49 0.90 8.39; Ru 1.49 0.90 8.39; Ru -4.47 -1.73 7.11; Ru -4.47 5.86 -4.45; Ru -1.49 4.55 -7.18; Ru 1.49 4.55 -7.18; Ru -4.47 -2.11 -7.16; Al -2.98 2.56 -7.79; Al 2.98 2.56 -7.79; Al -2.98 2.92 7.70; Ru 4.47 -4.77 -5.84; Al 2.98 2.92 7.70; Al 0.00 -4.07 -7.83; Ru -4.47 6.24 4.39; Ru -1.49 5.01 7.22; Ru 1.49 5.01 7.22; Al -2.98 -3.75 7.64; Al 2.98 -3.75 7.64; Al 0.00 -6.43 6.37; Al 0.00 6.52 -6.44; Al 0.00 -1.02 9.13; Al 0.00 -1.42 -9.15; Al -2.98 -4.07 -7.83; Al 2.98 -4.07 -7.83; Al -2.98 -6.43 6.37; Al 2.98 -6.43 6.37; Ru -4.47 0.52 -8.42; Ru -4.47 0.90 8.39; Ru -4.47 4.55 -7.18; Al -2.98 6.52 -6.44; Al 2.98 6.52 -6.44; Al -2.98 -1.02 9.13; Al 2.98 -1.02 9.13; Al -2.98 -1.42 -9.15; Al 2.98 -1.42 -9.15; Ru -4.47 5.01 7.22; Ru -1.49 -3.12 9.62; Ru 1.49 -3.12 9.62; Al 0.00 1.18 -10.26; Ru -1.49 -5.72 8.47; Ru 1.49 -5.72 8.47; Al 0.00 1.51 10.26; Ru -1.49 3.56 9.72; Ru 1.49 3.56 9.72; Ru -1.49 3.23 -9.84; Ru 1.49 3.23 -9.84; Ru -1.49 -6.11 -8.42; Ru 1.49 -6.11 -8.42; Ru -1.49 -3.39 -9.91; Ru 1.49 -3.39 -9.91; Al 0.00 5.28 -9.17; Al -2.98 1.18 -10.26; Al 2.98 1.18 -10.26; Al -2.98 1.51 10.26; Al 2.98 1.51 10.26; Al 0.00 5.69 9.36; Al -2.98 5.28 -9.17; Al 2.98 5.28 -9.17; Ru -4.47 -3.12 9.62; Ru -4.47 -5.72 8.47; Ru -4.47 3.56 9.72; Ru -4.47 3.23 -9.83; Ru -4.47 -6.11 -8.42; Al -2.98 5.69 9.36; Al 2.98 5.69 9.36; Ru -4.47 -3.39 -9.91; Ru -1.49 -0.41 11.42; Ru 1.49 -0.41 11.42; Ru 0.00 -5.09 10.45; Al 0.00 -5.47 -10.26; Al 0.00 -2.48 11.47; Ru -2.98 -5.09 10.45; Ru 2.98 -5.09 10.45; Al -2.98 -5.47 -10.26; Al 2.98 -5.47 -10.26; Al -2.98 -2.48 11.47; Al 2.98 -2.48 11.47; Al 0.00 4.08 11.55; Ru -4.47 -0.41 11.42; Al -2.98 4.08 11.55; Al 2.98 4.08 11.55; Ru -1.49 6.07 -11.36; Ru 1.49 6.07 -11.36; Ru -4.47 6.07 -11.36"}, "run_times": ["relaxations with the learned potential PET-MAD, which propose the guest's sites, 3 runs (128 to 204 atoms): 74 to 208 s each on 16 vCPUs (AMD EPYC).", "r²SCAN relaxation, 11 runs (128 to 204 atoms): 93 to 915 s each on 8 vCPUs (AMD EPYC, Intel Xeon).", "r²SCAN single point, with a search for lower electronic states, in the DFT code, 9 runs (128 to 204 atoms): 162 to 1,651 s each on 16 vCPUs (AMD EPYC, AMD EPYC 9755, Intel Xeon).", "r²SCAN single point, with a search for lower electronic states, in the DFT code, 2 runs (128 to 204 atoms): 28 to 294 s each on one H200.", "PBEsol stresses of the perfect crystal, for its lattice, in the DFT code (2 atoms): 5 s on 16 vCPUs (AMD EPYC).", "PBEsol single point, with a search for lower electronic states, in the DFT code, 3 runs (128 to 204 atoms): 84 to 368 s each on 16 vCPUs (AMD EPYC).", "PBEsol single point, with a search for lower electronic states, in the DFT code, 2 runs (128 to 204 atoms): 17 to 41 s each on one H200.", "RPBE stresses of the perfect crystal, for its lattice, in the DFT code (2 atoms): 5 s on 16 vCPUs (AMD EPYC).", "RPBE single point, with a search for lower electronic states, in the DFT code, 3 runs (128 to 204 atoms): 141 to 416 s each on 16 vCPUs (AMD EPYC, Intel Xeon).", "RPBE single point, with a search for lower electronic states, in the DFT code, 3 runs (128 to 204 atoms): 21 to 45 s each on one H100.", "r²SCAN relaxation, 8 runs (204 atoms): 865 to 2,755 s each on 16 vCPUs (AMD EPYC, Intel Xeon).", "r²SCAN relaxation, 2 runs (204 atoms): 36 to 64 s each on one H100.", "r²SCAN single point, with a search for lower electronic states, in the DFT code, 3 runs (204 atoms): 174 to 241 s each on one H100.", "PBEsol single point, with a search for lower electronic states, in the DFT code, 2 runs (204 atoms): 34 to 36 s each on one H100.", "RPBE single point, with a search for lower electronic states, in the DFT code (204 atoms): 46 s on one H200."]}